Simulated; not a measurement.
{"formula": "Li5ReO6", "space_group": "C2/m", "property": "phonon spectrum", "method": {"name": "harmonic phonons by finite displacements in r²SCAN", "program": "The DFT code for the forces and phonopy 4.13 for the interpolation, with our own scripts for the force constants and sums", "known_error": "In our tests of r²SCAN on insulators without moments, the highest optical frequency at Γ, without any longitudinal shift, was typically 1.3% from the measured one (91 crystals) and the entropy at 298 K 1.2% (62), with nine in ten within about 6 and 4%, but one soft polar mode was 30% too low."}, "notes": ["The force constants are from frozen waves at 6 distinct wavevectors, on a superlattice that is at least 9 Å across.", "The LO–TO splitting is from Born charges and ε∞ found by perturbation theory with r²SCAN.", "On a superlattice under 10 Å across the displacements may be off by 5% or more, since it has few of the long waves on which they rest.", "The sums over the modes are given whether or not the crystal survives to each temperature, and leave out anharmonicity and thermal expansion.", "An instability between the calculated wavevectors could be missed, as could a weak one to a uniform strain.", "The Debye temperature is that of a Debye spectrum with the same mean frequency, and can lie far from the usual one, which rests on the sound waves.", "The dispersion's lines are in the reciprocal axes of the conventional cell, and run from Γ up to the wave that doubles the primitive cell. A point with * is interpolated, which is least sure for the lowest branches, and can make a real mode imaginary. At ζ = 0 the longitudinal modes have their shift for that direction. On a superlattice under 10 Å across, a low mode with * can be off by half or more, as one was in our test of HfVGe.", "Wavevectors q are in the reciprocal axes of the conventional cell. After ≡ comes the shortest equivalent one.", "The values leave out spin–orbit coupling.", "The remaining notes are on the crystal's structure and ground state.", "The gap in r²SCAN is typically 20 to 30% too narrow, by our tests."], "values": {"has_imaginary_modes": false, "highest_frequency_cm-1": 830, "optical_frequencies_at_gamma_cm-1": [151, 208, 243, 252, 274, 275, 285, 293, 305, 308, 323, 335, 338, 341, 369, 380, 391, 398, 411, 420, 431, 443, 444, 479, 481, 492, 519, 626, 627, 644, 655, 693, 814], "frequencies_at_zone_boundary_cm-1": {"q = (0, 0, 1/2)": [81, 83, 136, 150, 205, 256, 267, 272, 294, 295, 307, 310, 312, 330, 332, 337, 368, 379, 389, 397, 404, 414, 416, 433, 448, 456, 475, 481, 490, 618, 626, 633, 646, 652, 795, 817], "q = (1, 0, 0) ≡ (0, 1, 0)": [85, 108, 143, 157, 197, 230, 238, 274, 274, 287, 303, 307, 312, 321, 344, 344, 348, 357, 368, 392, 402, 408, 436, 439, 459, 466, 479, 483, 511, 528, 632, 642, 692, 697, 770, 817], "q = (1/2, 1/2, 0)": [94, 111, 144, 152, 222, 251, 257, 277, 281, 296, 306, 309, 325, 332, 335, 335, 362, 366, 378, 384, 385, 400, 421, 455, 463, 463, 466, 479, 500, 545, 622, 647, 666, 715, 759, 816], "q = (1/2, 1/2, 1/2)": [99, 114, 135, 159, 224, 225, 256, 258, 269, 272, 281, 299, 310, 316, 318, 346, 354, 370, 378, 384, 385, 398, 432, 460, 462, 473, 482, 488, 498, 531, 631, 643, 696, 725, 735, 818], "q = (1, 0, 1/2) ≡ (0, 1, 1/2)": [113, 133, 135, 173, 226, 243, 246, 280, 281, 287, 287, 313, 313, 322, 340, 341, 354, 361, 361, 384, 385, 393, 415, 461, 467, 470, 472, 492, 494, 539, 637, 665, 684, 699, 731, 815]}, "dispersion_cm-1": {"(ζ, 0, 0)": {"ζ = 0": [0, 0, 0, 181, 211, 243, 252, 274, 275, 285, 293, 308, 312, 323, 335, 338, 366, 380, 381, 391, 411, 420, 431, 436, 443, 473, 481, 492, 519, 538, 626, 644, 655, 693, 793, 814], "ζ = 1/2*": [93, 109, 140, 160, 215, 245, 256, 279, 289, 292, 307, 310, 324, 328, 335, 348, 365, 368, 370, 383, 393, 402, 418, 447, 450, 453, 479, 495, 497, 545, 619, 646, 670, 713, 758, 817], "ζ = 1": [85, 108, 143, 157, 197, 230, 238, 274, 274, 287, 303, 307, 312, 321, 344, 344, 348, 357, 368, 392, 402, 408, 436, 439, 459, 466, 479, 483, 511, 528, 632, 642, 692, 697, 770, 817]}, "(0, ζ, 0)": {"ζ = 0": [0, 0, 0, 151, 208, 243, 252, 274, 275, 285, 305, 308, 323, 335, 338, 341, 352, 369, 385, 398, 411, 420, 431, 442, 444, 479, 481, 492, 519, 520, 627, 644, 655, 693, 793, 814], "ζ = 1/2*": [57, 72, 105, 154, 200, 248, 256, 264, 275, 280, 301, 307, 329, 334, 337, 339, 341, 361, 368, 386, 412, 427, 431, 440, 446, 476, 480, 486, 515, 526, 613, 660, 672, 694, 784, 816], "ζ = 1": [85, 108, 143, 157, 197, 230, 238, 274, 274, 287, 303, 307, 312, 321, 344, 344, 348, 357, 368, 392, 402, 408, 436, 439, 459, 466, 479, 483, 511, 528, 632, 642, 692, 697, 770, 817]}, "(0, 0, ζ)": {"ζ = 0": [0, 0, 0, 152, 209, 243, 274, 275, 285, 289, 293, 308, 311, 323, 335, 338, 362, 380, 391, 397, 411, 420, 431, 434, 443, 464, 481, 492, 519, 598, 626, 629, 644, 655, 797, 814], "ζ = 1/4*": [55, 58, 102, 154, 220, 223, 270, 276, 282, 284, 297, 318, 320, 333, 336, 343, 363, 380, 390, 398, 399, 413, 416, 435, 453, 462, 486, 486, 496, 610, 626, 630, 645, 654, 796, 816], "ζ = 1/2": [81, 83, 136, 150, 205, 256, 267, 272, 294, 295, 307, 310, 312, 330, 332, 337, 368, 379, 389, 397, 404, 414, 416, 433, 448, 456, 475, 481, 490, 618, 626, 633, 646, 652, 795, 817]}}, "density_of_states": {"bin_width_cm-1": 50, "percent_of_modes": [0, 3, 5, 3, 6, 13, 15, 13, 8, 12, 4, 1, 5, 5, 2, 2, 3]}, "mean_frequency_cm-1": 396, "mean_frequency_by_element_cm-1": {"Li": 361, "Re": 197, "O": 459}, "debye_temperature_of_the_mean_frequency_K": 760, "widest_gap_cm-1": 8, "branch_groups": [{"branches": 4, "range_cm-1": [0, 189], "kinetic_energy_percent": {"Re": 57, "Li": 26, "O": 16}}, {"branches": 32, "range_cm-1": [197, 830], "kinetic_energy_percent": {"O": 54, "Li": 44}}], "zero_point_energy_meV_per_atom": 73.7, "vibrational_free_energy_meV_per_atom": {"50 K": 74, "100 K": 73, "200 K": 67, "298 K": 54, "600 K": -19, "1000 K": -171}, "vibrational_entropy_J_per_K_mol_atoms": {"50 K": 0.6, "100 K": 2.6, "200 K": 9.1, "298 K": 15.6, "600 K": 30.2, "1000 K": 42.3}, "isochoric_heat_capacity_J_per_K_mol_atoms": {"50 K": 1.4, "100 K": 5.4, "200 K": 13.7, "298 K": 18.3, "600 K": 22.9, "1000 K": 24.2}, "isochoric_specific_heat_at_298_K_J_per_g_K": 0.693, "mean_on_site_force_constant_N_per_m": {"Li": 58, "Re": 789, "O": 232}, "rms_displacement_along_one_axis_at_298_K_Å": {"Li": 0.119, "Re": 0.059, "O": 0.076}, "rms_displacement_along_one_axis_at_0_K_Å": {"Li": 0.087, "Re": 0.027, "O": 0.054}, "rms_displacement_by_axis_at_298_K_Å": {"Li": {"a": 0.126, "b": 0.112, "c": 0.126}, "Re": {"a": 0.059, "b": 0.058, "c": 0.061}, "O": {"a": 0.077, "b": 0.076, "c": 0.078}}}, "structure": {"cell": {"a": 5.029, "b": 8.676, "c": 4.997, "beta": 110.03}, "sites": [["Li", "2a", 0, 0, 0], ["Li", "4g", 0, 0.3233, 0], ["Li", "4h", 0, 0.1663, 0.5], ["Re", "2d", 0, 0.5, 0.5], ["O", "4i", 0.2717, 0, 0.7266], ["O", "8j", 0.2304, 0.3468, 0.734]], "relaxed_in": "r²SCAN", "starting_structure": "a measured one from the Crystallography Open Database"}, "ground_state": {"method": "r²SCAN", "program": "dft", "energy_above_hull_meV_per_atom": 0, "magnetic_order": "none"}, "notes_on_the_results": {"notes": ["The optical frequencies at Γ are without the shift of the longitudinal modes, which takes none above the highest.", "The zone's boundary is listed only where a wave doubles the cell. The softest mode there has 71% of its kinetic energy on Re and 24% on O, and moves the atoms mostly along b."]}, "run_times": {"this_property": ["r²SCAN single point, 27 runs (12 atoms, 192 k-points): 11 to 20 s each on 4 vCPUs (AMD EPYC), summing to 6.7 min.", "r²SCAN single point, 72 runs (24 atoms, 96 k-points): 5 to 12 s each on 16 vCPUs, summing to 11 min.", "r²SCAN DFPT permittivity and Born charges with their ground state (12 atoms, 135 k-points, further k-points of its own for the field's response): 10 s on 16 vCPUs (AMD EPYC).", "phonopy, phonon spectrum and thermal properties from given force constants (12 atoms): 4 s on 4 vCPUs (AMD EPYC).", "phonopy, phonon density of states from given force constants (12 atoms): 3 s on 4 vCPUs (AMD EPYC).", "phonopy, phonon dispersion from given force constants (12 atoms): 1 s on 4 vCPUs (AMD EPYC).", "Together these used 3.4 vCPU-hours."]}}